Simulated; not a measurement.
{"formula": "CsVH2Br8", "space_group": "P-1", "property": "band gap", "method": {"name": "HSE06, without phonons or spin–orbit coupling, but for the values that name the coupling", "program": "dft", "known_error": "We have no test on such crystals, and in our tests on other compounds of early transition metals HSE06 was usually wider than the measured gap, mostly an edge of absorption, by 0.4 to 1.0 eV."}, "notes": ["HSE06's band edges were sought on its k-mesh, at points where the ground state's bands lie at or near their edges, and where its own levels pointed to a narrower gap. So a place that symmetry doesn't fix is usually taken from those bands, and is only rough.", "Coordinates of k are in the reciprocal axes of the conventional cell."], "caution": "The crystal's structure or ground state is in some doubt; see the notes after the results.", "structure": {"cell": {"a": 6.55, "b": 6.414, "c": 9.118, "alpha": 88.81, "beta": 118.41, "gamma": 81.31}, "sites": [["Cs", "1a", 0, 0, 0], ["V", "1b", 0, 0, 0.5], ["H", "2i", 0.5329, 0.6289, 0.7103], ["Br", "2i", 0.0042, 0.3066, 0.3453], ["Br", "2i", 0.2993, 0.1072, 0.7559], ["Br", "2i", 0.312, 0.7905, 0.4546], ["Br", "2i", 0.6672, 0.5553, 0.8896]], "relaxed_in": "r²SCAN+rVV10", "starting_structure": "a calculated one from the Alexandria database"}, "values": {"band_gap_eV": 1.34, "gap_type": "indirect", "valence_top_at": "near k = (−0.18, 0.38, 0.52)", "conduction_bottom_at": "Γ", "least_direct_gap_eV": 1.37, "least_direct_gap_at": "Γ", "band_gap_with_spin_orbit_eV": 1.26}, "ground_state": {"method": "r²SCAN+rVV10", "program": "dft", "energy_above_hull_meV_per_atom": 38, "band_gap_eV": 0.61, "magnetic_order": "none"}, "notes_on_the_results": {"notes": ["The gap with spin–orbit coupling is HSE06's, less the 0.08 eV that the coupling takes from the gap in r²SCAN on this structure.", "In r²SCAN the coupling makes the gap direct.", "The remaining notes are on the crystal's structure and ground state.", "The crystal's relaxation moved far from the starting structure.", "The crystal's strongest bonds, judged by their lengths, formed layers before its relaxation, and now form a three-dimensional network."]}, "run_times": {"this_property": ["HSE06 single point with band energies (12 atoms, 48 k-points, bands at 9 k-points): 32 s on 32 vCPUs (Intel Xeon).", "r²SCAN single point (12 atoms, 32 k-points): 12 s on 4 vCPUs (Intel Xeon).", "r²SCAN single point (12 atoms, 120 k-points): 10 s on 16 vCPUs (Intel Xeon).", "r²SCAN single point with band energies, 3 runs (12 atoms, 75 k-points): from 8 s (bands at 60 k-points) to 16 s (bands at 203 k-points) on 16 vCPUs (Intel Xeon), summing to 34 s.", "r²SCAN+SOC single point with band energies (12 atoms, 48 k-points, with a search for the band edges over many further k-points): 16 s on 16 vCPUs (Intel Xeon).", "Together these used 34 vCPU-minutes.", "Of these, the runs added for a study of the band edges with spin–orbit coupling (methods run: r²SCAN, r²SCAN+SOC) used 17 vCPU-minutes.", "A calculation may also rest on runs that weren't added for it."]}}